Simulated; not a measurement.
{"formula": "SbAs", "space_group": "R3m", "property": "electric field gradients and quadrupole couplings", "method": {"name": "r²SCAN+rVV10", "program": "dft", "known_error": "In our tests on 74 crystals, 83 quadrupole couplings of various elements lay typically 10% from the measured ones, and within 25% four times in five, though small ones can be far off."}, "notes": ["The gradients are for atoms at rest. Vzz is the tensor's principal value of largest size. A coupling is the size of eQVzz/h, for the isotope's tabulated quadrupole moment Q (Stone, IAEA, INDC(NDS)-0833, 2021).", "Spin–orbit coupling is left out, which can move the gradients at and beside Sb. In our tests it moved some heavy elements' by next to nothing, and Bi's in Bi₂Se₃ by over half."], "caution": "Some of these results are doubtful; see the notes after them.", "values": {"sites": {"Sb": {"Vzz_1e21_V_per_m2": -9.37, "asymmetry": 0.0, "isotope": "121Sb", "quadrupole_coupling_size_MHz": 123, "highest_NQR_line_MHz": 36.9}, "As": {"Vzz_1e21_V_per_m2": -3.31, "asymmetry": 0.0, "Vzz_axis": "along c", "isotope": "75As", "quadrupole_coupling_size_MHz": 24.9, "highest_NQR_line_MHz": 12.4}}}, "structure": {"cell": {"a": 4.056, "c": 10.891}, "sites": [["Sb", "3a", 0, 0, 0], ["As", "3a", 0, 0, 0.461]], "relaxed_in": "r²SCAN+rVV10", "starting_structure": "a calculated one from the Materials Project"}, "ground_state": {"method": "r²SCAN+rVV10", "program": "dft", "energy_above_hull_meV_per_atom": 0, "magnetic_order": "none"}, "notes_on_the_results": {"notes": ["By Löwdin's projections, As's p orbital along the axis of Vzz holds 1.21 electrons, and the two across it 1.12 each on average. These counts move charge from anions to cations, so they compare only between sites with like neighbours, and to about 0.03 electron. In our tests an imbalance of under 0.2 electron followed the gradient poorly.", "At Sb, a coarser mesh of k-points may change the gradient by up to a quarter, or by 0.04 × 10²¹ V/m² where it is small."]}, "run_times": {"this_property": ["r²SCAN+rVV10 single point with electric field gradients (2 atoms, 21,296 k-points): 10 s on 16 vCPUs (AMD EPYC).", "r²SCAN+rVV10 single point with electric field gradients (2 atoms, 20×20×20 k-mesh): 34 s on 4 vCPUs (AMD EPYC).", "r²SCAN+rVV10 single point (2 atoms, 16×16×16 k-mesh): 19 s on 4 vCPUs (AMD EPYC).", "Together these used 6.2 vCPU-minutes."]}}